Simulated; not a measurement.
{"fragment": "Rh(CH2CHCH)(CO)2", "formula": "RhC5H4O2", "face": "RhAl(110)", "about": "Part of a network of reactions for the thermal atomic layer deposition of RhAl on itself. The slab was cut from the crystal at rev-vdW-DF2's lattice (a = 2.990 Å), and is 6.4 Å thick, with its lowest 50% of atoms held and Al and Rh outermost. In rev-vdW-DF2 it had the lowest surface energy of 8 endings of 5 low-index faces that aren't polar, each in its smallest cell, at chemical potentials midway between those of the film's equilibria with its two neighbouring solids. In rev-vdW-DF2's tests of this slab with Cl, CO and an adatom, a finer k-mesh than the energies' moved an energy of adsorption by up to 0.04 eV (2.3%), a wider cell (where the site was the same) by 0.009 eV (0.5%), and more held layers by 0.06 eV (3.7%), where the percentages are of those energies' mean size.", "method": "Plane-wave PAW DFT. rev-vdW-DF2 made the structures and vibrations, from starts that learned potentials proposed, and r²SCAN+rVV10, optB88-vdW and RPBE are single points on those structures. optB88-vdW is close kin to rev-vdW-DF2, so their agreement shows little, and RPBE has no dispersion, so it binds large fragments too weakly. A star marks what is adsorbed. Each fragment is alone in its cell on a clean face, where a film that grows is crowded and rough. Energies are electronic, with no zero-point energy unless they say so. The slab is Al32Rh32, with its lowest 32 atoms held, in a cell of 1.01 nm² by 25 Å, with a dipole correction. Its k-mesh is 2×2 shifted for structures and 3×3 for energies, which are extrapolated from a Gaussian smearing of 0.2 eV. Each energy had a search for lower electronic states. rev-vdW-DF2's also tested for a magnet, and the other methods have spin only where it found one. Free molecules and solids were relaxed in rev-vdW-DF2 too, in cells and meshes of their own, and each method has one cutoff for them and the slab. Atoms count as bonded within 1.22 times the sum of their covalent radii plus 0.1 Å, and hollows of different stacking aren't told apart. Wavenumbers are with the slab held still, so by the reduced mass the stretch of a bond to one of its atoms is too low, by up to about half where that atom is much the lighter.", "search": "The learned potential PET-MAD relaxed 112 starts, which were made by docking it at random sites. It then tried 96 changes to the lowest. Another learned potential relaxed 144 more starts. DFT relaxed 5 of the proposed structures.", "known_errors": ["Against 9 binding energies of H, O and small molecules on Ru, Rh and Ir, derived from measurements, the mean absolute error was 0.33 eV (29% of the mean size) in rev-vdW-DF2, 0.49 (43%) in r²SCAN+rVV10, 0.33 (29%) in optB88-vdW and 0.29 (25%) in RPBE. In rev-vdW-DF2, all of them were too strong. RPBE's error is mostly that of NH₃ and two alkanes, which it binds too weakly or not at all. In rev-vdW-DF2, 7 differences between them of over 0.2 eV (0.61 on average) were 25% off, and 100% had the right sign. So rev-vdW-DF2 missed our pass mark (0.2 eV and 25%, with differences under 50% off and 85% right in sign). Trends between faces are barely tested. No measured case had a halogen, a precursor or a large ligand, or was on Mo or a compound.", "In all 26 whole reactions that were checked against tabulated enthalpies (of metal halides, carbonyls and RuO₄), all four methods put the way from the gaseous precursor to the film too far uphill, by a mean 1.6 to 1.9 eV a molecule (47% to 57% of the mean size). Their spread doesn't show this error, and how it's shared among the steps is unknown.", "A random 75 early fragments were searched again, about three times as hard and from another seed. In rev-vdW-DF2 that found a state over 0.1 eV lower (3% of a mean formation energy) in 6 of them, by at most 0.8 eV. The larger ones among them had had about 50 to 65 starts on PET-MAD, where later ones have 112."], "first_starts_that_became_something_else_on_PET-MAD": {"Rh(CHCHCH2CO)(CO)*": 1}, "formation_energy_eV": {"reaction": "Rh(solid) + 5 CH4(g) + 2 H2O(g) → Rh(CH2CHCH)(CO)2* + 10 H2(g)", "rev-vdW-DF2": 5.26, "r²SCAN+rVV10": 5.94, "optB88-vdW": 5.13, "RPBE": 6.88, "range": "1.75 eV, 30% of their mean size (0.81 eV without RPBE)", "signs": "agree"}, "in_rev-vdW-DF2": {"bonded": "Rh to 2 Al and 2 Rh; C to 1 Rh (×4)", "bonds_to_the_slab_Å": {"Rh1–Al(s)": [2.43, 2.58], "Rh1–Rh(s)": [2.78, 2.83], "C2–Rh(s)": [2.11], "C4–Rh(s)": [2.39], "C6–Rh(s)": [2.24], "C9–Rh(s)": [2.06]}, "own_bonds_Å": {"Rh1–C2": 2.1, "C2–C4": 1.46, "C4–C6": 1.42, "Rh1–C9": 2.05, "C9–O10": 1.18, "Rh1–C11": 1.9, "C11–O12": 1.15}, "bader_charge_e": -1.04, "bader_charges_e": {"Rh1": -0.29, "C2": -0.24, "C4": -0.1, "C6": -0.14, "C9": 0.81, "O10": -1.11, "C11": 0.99, "O12": -1.1}, "work_function_eV": {"clean": 5.05, "with_it": 5.0}, "d_band_centre_of_the_bonded_atoms_when_clean_eV": -1.61, "largest_move_of_a_slab_atom_Å": 0.2, "wavenumbers_cm-1": "35 47 58 96 108 114 162 190 209 281 337 350 369 379 403 415 439 475 505 574 746 837 894 937 939 1050 1197 1208 1350 1443 1823 2013 2954 2998 3005 3098", "poses_and_their_eV_above_it_on_the_structures_mesh": [["Rh to 2 Al and 2 Rh; C to 1 Rh (×4)", 0.0], ["Rh to 2 Al and 2 Rh; C to 1 Rh (×4)", 0.05], ["Rh to 1 Al and 2 Rh; C to 1 Rh (×3)", 0.41], ["Rh to 1 Al and 2 Rh; C to 1 Al and 1 Rh; C to 1 Rh (×2)", 0.66]], "structure_Å": "Rh1 0.00 0.00 1.81; C2 -1.98 0.68 1.98; H3 -2.11 1.58 2.60; C4 -3.11 -0.22 2.10; H5 -4.05 0.25 2.45; C6 -3.09 -1.64 2.13; H7 -2.13 -2.13 2.31; H8 -3.95 -2.15 2.58; C9 1.52 -1.36 2.03; O10 2.01 -1.96 2.92; C11 0.37 0.89 3.44; O12 0.60 1.49 4.40; Al(s) 0.85 1.30 -0.06; Al(s) -0.95 -1.36 -0.17; Rh(s) -1.79 1.12 -0.07; Rh(s) 1.66 -1.28 -0.01; Rh(s) -3.56 -1.24 -0.02"}, "run_times": ["a search for a fragment's poses with the learned potential PET-MAD (76 atoms): 451 s on 16 vCPUs (AMD EPYC).", "relaxations with a learned potential, and not DFT (76 atoms): 38 s on one shared H100.", "rev-vdW-DF2 relaxation of a slab, 6 runs (64 to 76 atoms): 21 to 123 s each on 16 vCPUs (AMD EPYC, Intel Xeon).", "rev-vdW-DF2 single point on a slab, with a search for lower electronic states, 3 runs (64 to 76 atoms): 12 to 153 s each on 16 vCPUs (AMD EPYC).", "r²SCAN+rVV10 single point on a slab, with a search for lower electronic states, 2 runs (64 to 76 atoms): 72 to 237 s each on 16 vCPUs (AMD EPYC, Intel Xeon).", "optB88-vdW single point on a slab, with a search for lower electronic states, 2 runs (64 to 76 atoms): 21 to 45 s each on 16 vCPUs (AMD EPYC).", "RPBE single point on a slab, with a search for lower electronic states, 2 runs (64 to 76 atoms): 18 to 23 s each on 16 vCPUs (AMD EPYC).", "rev-vdW-DF2 force constants of an adsorbate by finite differences in the DFT code, 2 runs (76 atoms): 561 to 1,055 s each on 16 vCPUs (Intel Xeon)."]}